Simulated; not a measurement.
{"formula": "SrIr2", "space_group": "Fd-3m", "property": "surface energy and work function", "of": {"face": "(1 1 1)", "terminations": ["Ir, with Sr at 0.56 Å beneath it as cut", "Sr, with 3 Ir at 1.67 Å beneath it as cut"]}, "method": {"name": "r²SCAN on a slab", "program": "dft", "known_error": "In our r²SCAN tests on four faces of Fe and Ni, work functions were 0.25 to 1.0 eV too low, and Fe's mean surface energy matched measurement; other magnets' are untested."}, "notes": ["Those differ slightly, which adds to the error of any difference between the runs, and can by itself fail a check.", "The slab was started in the crystal's magnetic order, and no other was tried at the face.", "The surface stress is rough: in our test on one face of a metal, it went from 0.8 to 1.9 N/m with the mesh and the thickness.", "The cut breaks 35.1 Sr–Ir (3.19 Å), 11.7 Ir–Ir (2.72 Å) and 11.7 Sr–Sr (3.33 Å) bonds per nm², for the two new faces together.", "The slab's two sides differ, so its energy and stress are their means, and any pair of numbers is in the order of the terminations.", "The slab is bare and stoichiometric. A learned potential (PET-OMat) chose its cut and starting positions, from which r²SCAN relaxed it, with its middle held. A reconstruction may have been missed, and no other thickness was tried.", "The values leave out spin–orbit coupling.", "The remaining notes are on the crystal's structure and ground state.", "A real form can lie above another if it is made at high pressure or temperature. DFT can also misrank two forms, as r²SCAN puts rutile above anatase, and hcp Co above bcc."], "caution": "The crystal's structure or ground state is in some doubt; see the notes after the results.", "structure": {"origin_choice": 2, "cell": {"a": 7.7}, "sites": [["Sr", "8a", 0.125, 0.125, 0.125], ["Ir", "16d", 0.5, 0.5, 0.5]], "relaxed_in": "r²SCAN", "starting_structure": "a calculated one from the Materials Project", "slab": {"atoms": 18, "thickness_A": 13.3, "surface_cell": {"a": 5.44, "b": 5.44, "gamma": 120.0}}}, "values": {"mean_surface_energy_J_per_m2": 1.35, "work_function_eV": [3.18, 1.61], "mean_tensile_surface_stress_averaged_over_directions_N_per_m": 2.4, "outer_atoms_move_out_from_slab_middle_A": [{"Ir": -0.32}, {"Sr": -0.02}]}, "ground_state": {"method": "r²SCAN", "program": "dft", "energy_above_hull_meV_per_atom": 52, "magnetic_order": "ferromagnetic"}, "notes_on_the_results": {"notes": ["Another cut of this face gives 1.27 J/m².", "The remaining notes are on the crystal's structure and ground state.", "The crystal lies 52 meV per atom above another structure of this formula, one from our own calculations in space group P4_132.", "DFT often gives a metal weak moments that the real one lacks, so this one's may not be real.", "Spin–orbit coupling takes the ground state's density of states at the Fermi level from 0.63 to 0.91 per eV per atom. So large a change may come from a sharp peak, and is then unreliable.", "Spin–orbit coupling takes the ground state's largest spin moment from 0.26 to 0.15 μB."]}, "run_times": {"this_property": ["The learned potential PET-OMat, first guess at the structure, which DFT may not use (6 atoms): 7 s on 4 vCPUs (AMD EPYC).", "The learned potential PET-OMat, screening and relaxations of candidate slabs, 3 runs (at most 96 atoms): from 45 s (1 face) to 3.0 min (7 faces) on 16 vCPUs (AMD EPYC), summing to 5.1 min.", "r²SCAN relaxation in a fixed cell, 6 runs (spin-polarised, cell with vacuum): from 56 s (18 atoms, 49 k-points, 4 steps) to 13 min (30 atoms, 28 k-points, 6 steps) on 16 vCPUs (AMD EPYC), summing to 23 min.", "r²SCAN single point, 2 runs (spin-polarised, cell with vacuum): 2.6 min (18 atoms, 100 k-points) and 6.5 min (36 atoms, 50 k-points) on 16 vCPUs (AMD EPYC).", "r²SCAN single point, 3 runs (6 atoms, spin-polarised): from 72 s (1,500 k-points) to 2.1 min (1,680 k-points) on 4 vCPUs (AMD EPYC), summing to 4.8 min.", "r²SCAN single point, 7 runs (spin-polarised): from 59 s (18 atoms, 100 k-points, cell with vacuum) to 7.7 min (30 atoms, 60 k-points, cell with vacuum) on 16 vCPUs (AMD EPYC), summing to 24 min.", "r²SCAN relaxation in a fixed cell (60 atoms, 16 k-points, spin-polarised, cell with vacuum, 10 steps): 3.8 h on 16 vCPUs (AMD EPYC).", "Together these used 77 vCPU-hours.", "These runs were for 6 cuts of its faces together."]}}